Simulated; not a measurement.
{"formula": "Li2O2", "space_group": "P6_3/mmc", "property": "spin–orbit splittings at the band edges", "method": {"name": "r²SCAN with spin–orbit coupling", "program": "dft", "known_error": "In our tests on 11 semiconductors with no atom heavier than tellurium, r²SCAN's split-off energies were typically 5% under the measured ones (in Carrier and Wei, arXiv:cond-mat/0403409), while its gaps are usually too narrow, and its spin splittings have had only one test against measurement (Sakano et al., arXiv:1205.3005)."}, "notes": ["The bands, and so the gap, were made self-consistent with spin–orbit coupling, with no atom moved.", "The crystal has an inversion, which with time reversal keeps every level twofold, so no band's spins are split.", "The remaining notes are on the crystal's structure and ground state.", "The gap in r²SCAN is typically 20 to 30% too narrow, by our tests."], "values": {"r²SCAN_gap_without_the_coupling_eV": 2.83, "r²SCAN_gap_with_the_coupling_eV": 2.82, "valence_top_at": "Γ", "conduction_bottom_at": "Γ", "valence_spin_splitting_meV": 0, "valence_spin_splitting_coefficient_α_eV_Å": 0, "conduction_spin_splitting_meV": 0, "conduction_spin_splitting_coefficient_α_eV_Å": 0}, "measured": ["Measured: optical gap 3.0 eV (powder, 295 K, UV/Vis diffuse reflectance)."], "structure": {"cell": {"a": 3.112, "c": 7.595}, "sites": [["Li", "2a", 0, 0, 0], ["Li", "2c", "1/3", "2/3", 0.25], ["O", "4f", "1/3", "2/3", 0.6494]], "relaxed_in": "r²SCAN", "starting_structure": "a calculated one from the Materials Project"}, "ground_state": {"method": "r²SCAN", "program": "dft", "energy_above_hull_meV_per_atom": 0, "magnetic_order": "none"}, "notes_on_the_results": {"notes": ["Without the coupling, neither edge is a threefold level that lies clear of the other bands, so no split-off energy is given."]}, "run_times": {"this_property": ["r²SCAN+SOC single point with band energies (8 atoms, 192 k-points, with a search for the band edges): 6 s on 16 vCPUs (AMD EPYC)."]}}